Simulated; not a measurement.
{"series": "A molecule breaks one of a surface atom's bonds (the proton's relay: H₂O; the surface: Si(110), with one H on each top Si atom; the site: 1; the bond: to *SiH (a chain bond); the atom's end groups: H; the atom's bonds to the solid: 3)", "what_changes": "the etchant", "about": "These values are gathered from the members' own records, and the series may have further members that aren't given here. A pair of members is compared in the methods that have both. The methods disagree on it if two put it in opposite orders, each by more than any stated margin, and it's otherwise too close to tell if one is within that margin. Signs are counted likewise. A percentage is null where the mean size is within the margin. Agreement between methods doesn't show that they're right.", "quantities": [{"quantity": "the barrier from the lowest earlier minimum on the surface to the saddle, in eV", "methods_and_checks": ["Plane-wave PAW DFT on slabs in VASP 6.6.1, with no zero-point terms. A learned potential proposed the structures, r²SCAN+rVV10 converged them, and any other method is a single point on those. Where 17 saddles from the same search were set against experiments, mostly for small molecules on silicon and metals, r²SCAN+rVV10's energy from the gas was off by 0.38 eV on average (70% of their mean size), and too low in 16. Against seven measured activation energies of eliminations from silanes, halodisilanes and germanes in the gas, r²SCAN+rVV10 with zero-point terms was off by 0.18 eV on average (8%), and missed our mark on the changes between like reactions (0.28 eV off, or about 100% of their mean size). On those molecules ωB97M-V (7%) and CCSD(T) (5%) met our marks. The highest step of one atom's removal didn't predict the measured activation energies of eight whole etches of Si and SiO₂, and missed our mark. Three of those, all by halogens or their atoms, had a stage for which no path to a stable product was found, and the other five were off by 0.8 eV on average (about 80%). These checks, and any counts of repeated searches, are from calculations in our DFT code, another code. The quickest 26 of 28 steps that were searched afresh in both codes had the same sort of outcome, though in one a search found only a part of the path. Their r²SCAN+rVV10 barriers and other energies differed by a mean 0.018 eV (under 2%), and by at most 0.05 eV but for two reaction energies (0.13 and 0.28 eV), whose searches probably found different products. The other 2 weren't compared. RPBE has no dispersion term, so can put a state that dispersion binds, as it does a large adsorbed molecule, far too high. The methods' agreement is therefore also counted without it. A value “on a cluster” is a hybrid's on the slab, corrected to the named method on a cluster that is cut from it, and so isn't independent of that hybrid's."], "members": [{"member": "HF", "note": "Its own record lists a doubt.", "r²SCAN+rVV10": 1.96, "CCSD(T) on a cluster": 2.45, "HSE06-D3(BJ)": 2.22, "rev-vdW-DF2": 1.86, "RPBE": 2.19, "ωB97M-V on a cluster": 2.31}, {"member": "H₂O", "note": "Its own record lists a doubt.", "r²SCAN+rVV10": 1.92, "CCSD(T) on a cluster": 2.25, "HSE06-D3(BJ)": 1.95, "rev-vdW-DF2": 1.87, "RPBE": 2.37, "ωB97M-V on a cluster": 2.08}], "agreement": {"margin": 0.03, "all methods but CCSD(T) on a cluster and RPBE and ωB97M-V on a cluster": {"on_each_member's_sign": {"agree": 2, "disagree": 0}, "on_each_pair's_order": {"agree": 0, "disagree": 0, "too_close_to_tell": 1}}, "all methods": {"on_each_member's_sign": {"agree": 2, "disagree": 0}, "on_each_pair's_order": {"agree": 0, "disagree": 1}}, "HSE06-D3(BJ) against r²SCAN+rVV10": {"on_each_member's_sign": {"agree": 2, "disagree": 0}, "on_each_pair's_order": {"agree": 1, "disagree": 0}, "mean_difference": 0.145, "mean_absolute_difference_as_percent_of_the_mean_size": 7.5, "mean_absolute_difference_in_changes_between_members_as_percent_of_their_mean_size": 575.0}, "rev-vdW-DF2 against r²SCAN+rVV10": {"on_each_member's_sign": {"agree": 2, "disagree": 0}, "on_each_pair's_order": {"agree": 0, "disagree": 0, "too_close_to_tell": 1}, "mean_difference": -0.075, "mean_absolute_difference_as_percent_of_the_mean_size": 3.9, "mean_absolute_difference_in_changes_between_members_as_percent_of_their_mean_size": 125.0}, "CCSD(T) on a cluster against r²SCAN+rVV10": {"on_each_member's_sign": {"agree": 2, "disagree": 0}, "on_each_pair's_order": {"agree": 1, "disagree": 0}, "mean_difference": 0.41, "mean_absolute_difference_as_percent_of_the_mean_size": 21.1, "mean_absolute_difference_in_changes_between_members_as_percent_of_their_mean_size": 400.0}, "RPBE against r²SCAN+rVV10": {"on_each_member's_sign": {"agree": 2, "disagree": 0}, "on_each_pair's_order": {"agree": 0, "disagree": 1}, "mean_difference": 0.34, "mean_absolute_difference_as_percent_of_the_mean_size": 17.5, "mean_absolute_difference_in_changes_between_members_as_percent_of_their_mean_size": 550.0}, "ωB97M-V on a cluster against r²SCAN+rVV10": {"on_each_member's_sign": {"agree": 2, "disagree": 0}, "on_each_pair's_order": {"agree": 1, "disagree": 0}, "mean_difference": 0.255, "mean_absolute_difference_as_percent_of_the_mean_size": 13.1, "mean_absolute_difference_in_changes_between_members_as_percent_of_their_mean_size": 475.0}}}, {"quantity": "the largest rise on the whole way from the reactants to the products, any desorption included, in eV", "methods_and_checks": ["Plane-wave PAW DFT on slabs in VASP 6.6.1, with no zero-point terms. A learned potential proposed the structures, r²SCAN+rVV10 converged them, and any other method is a single point on those. Where 17 saddles from the same search were set against experiments, mostly for small molecules on silicon and metals, r²SCAN+rVV10's energy from the gas was off by 0.38 eV on average (70% of their mean size), and too low in 16. Against seven measured activation energies of eliminations from silanes, halodisilanes and germanes in the gas, r²SCAN+rVV10 with zero-point terms was off by 0.18 eV on average (8%), and missed our mark on the changes between like reactions (0.28 eV off, or about 100% of their mean size). On those molecules ωB97M-V (7%) and CCSD(T) (5%) met our marks. The highest step of one atom's removal didn't predict the measured activation energies of eight whole etches of Si and SiO₂, and missed our mark. Three of those, all by halogens or their atoms, had a stage for which no path to a stable product was found, and the other five were off by 0.8 eV on average (about 80%). These checks, and any counts of repeated searches, are from calculations in our DFT code, another code. The quickest 26 of 28 steps that were searched afresh in both codes had the same sort of outcome, though in one a search found only a part of the path. Their r²SCAN+rVV10 barriers and other energies differed by a mean 0.018 eV (under 2%), and by at most 0.05 eV but for two reaction energies (0.13 and 0.28 eV), whose searches probably found different products. The other 2 weren't compared. RPBE has no dispersion term, so can put a state that dispersion binds, as it does a large adsorbed molecule, far too high. The methods' agreement is therefore also counted without it. A value “on a cluster” is a hybrid's on the slab, corrected to the named method on a cluster that is cut from it, and so isn't independent of that hybrid's."], "members": [{"member": "HF", "note": "Its own record lists a doubt.", "r²SCAN+rVV10": 1.96, "CCSD(T) on a cluster": 2.45, "HSE06-D3(BJ)": 2.22, "rev-vdW-DF2": 1.86, "RPBE": 2.19, "ωB97M-V on a cluster": 2.31}, {"member": "H₂O", "note": "Its own record lists a doubt.", "r²SCAN+rVV10": 1.92, "CCSD(T) on a cluster": 2.25, "HSE06-D3(BJ)": 1.95, "rev-vdW-DF2": 1.87, "RPBE": 2.37, "ωB97M-V on a cluster": 2.08}], "agreement": {"margin": 0.03, "all methods but CCSD(T) on a cluster and RPBE and ωB97M-V on a cluster": {"on_each_member's_sign": {"agree": 2, "disagree": 0}, "on_each_pair's_order": {"agree": 0, "disagree": 0, "too_close_to_tell": 1}}, "all methods": {"on_each_member's_sign": {"agree": 2, "disagree": 0}, "on_each_pair's_order": {"agree": 0, "disagree": 1}}, "HSE06-D3(BJ) against r²SCAN+rVV10": {"on_each_member's_sign": {"agree": 2, "disagree": 0}, "on_each_pair's_order": {"agree": 1, "disagree": 0}, "mean_difference": 0.145, "mean_absolute_difference_as_percent_of_the_mean_size": 7.5, "mean_absolute_difference_in_changes_between_members_as_percent_of_their_mean_size": 575.0}, "rev-vdW-DF2 against r²SCAN+rVV10": {"on_each_member's_sign": {"agree": 2, "disagree": 0}, "on_each_pair's_order": {"agree": 0, "disagree": 0, "too_close_to_tell": 1}, "mean_difference": -0.075, "mean_absolute_difference_as_percent_of_the_mean_size": 3.9, "mean_absolute_difference_in_changes_between_members_as_percent_of_their_mean_size": 125.0}, "CCSD(T) on a cluster against r²SCAN+rVV10": {"on_each_member's_sign": {"agree": 2, "disagree": 0}, "on_each_pair's_order": {"agree": 1, "disagree": 0}, "mean_difference": 0.41, "mean_absolute_difference_as_percent_of_the_mean_size": 21.1, "mean_absolute_difference_in_changes_between_members_as_percent_of_their_mean_size": 400.0}, "RPBE against r²SCAN+rVV10": {"on_each_member's_sign": {"agree": 2, "disagree": 0}, "on_each_pair's_order": {"agree": 0, "disagree": 1}, "mean_difference": 0.34, "mean_absolute_difference_as_percent_of_the_mean_size": 17.5, "mean_absolute_difference_in_changes_between_members_as_percent_of_their_mean_size": 550.0}, "ωB97M-V on a cluster against r²SCAN+rVV10": {"on_each_member's_sign": {"agree": 2, "disagree": 0}, "on_each_pair's_order": {"agree": 1, "disagree": 0}, "mean_difference": 0.255, "mean_absolute_difference_as_percent_of_the_mean_size": 13.1, "mean_absolute_difference_in_changes_between_members_as_percent_of_their_mean_size": 475.0}}}, {"quantity": "the saddle's energy from the gas, in eV", "methods_and_checks": ["Plane-wave PAW DFT on slabs in VASP 6.6.1, with no zero-point terms. A learned potential proposed the structures, r²SCAN+rVV10 converged them, and any other method is a single point on those. Where 17 saddles from the same search were set against experiments, mostly for small molecules on silicon and metals, r²SCAN+rVV10's energy from the gas was off by 0.38 eV on average (70% of their mean size), and too low in 16. Against seven measured activation energies of eliminations from silanes, halodisilanes and germanes in the gas, r²SCAN+rVV10 with zero-point terms was off by 0.18 eV on average (8%), and missed our mark on the changes between like reactions (0.28 eV off, or about 100% of their mean size). On those molecules ωB97M-V (7%) and CCSD(T) (5%) met our marks. The highest step of one atom's removal didn't predict the measured activation energies of eight whole etches of Si and SiO₂, and missed our mark. Three of those, all by halogens or their atoms, had a stage for which no path to a stable product was found, and the other five were off by 0.8 eV on average (about 80%). These checks, and any counts of repeated searches, are from calculations in our DFT code, another code. The quickest 26 of 28 steps that were searched afresh in both codes had the same sort of outcome, though in one a search found only a part of the path. Their r²SCAN+rVV10 barriers and other energies differed by a mean 0.018 eV (under 2%), and by at most 0.05 eV but for two reaction energies (0.13 and 0.28 eV), whose searches probably found different products. The other 2 weren't compared. RPBE has no dispersion term, so can put a state that dispersion binds, as it does a large adsorbed molecule, far too high. The methods' agreement is therefore also counted without it. A value “on a cluster” is a hybrid's on the slab, corrected to the named method on a cluster that is cut from it, and so isn't independent of that hybrid's."], "members": [{"member": "HF", "note": "Its own record lists a doubt.", "r²SCAN+rVV10": 1.24, "CCSD(T) on a cluster": 1.88, "HSE06-D3(BJ)": 1.57, "rev-vdW-DF2": 1.21, "RPBE": 1.94, "ωB97M-V on a cluster": 1.67}, {"member": "H₂O", "note": "Its own record lists a doubt.", "r²SCAN+rVV10": 1.4, "CCSD(T) on a cluster": 1.8, "HSE06-D3(BJ)": 1.47, "rev-vdW-DF2": 1.38, "RPBE": 2.28, "ωB97M-V on a cluster": 1.59}], "agreement": {"margin": 0.03, "all methods but CCSD(T) on a cluster and RPBE and ωB97M-V on a cluster": {"on_each_member's_sign": {"agree": 2, "disagree": 0}, "on_each_pair's_order": {"agree": 0, "disagree": 1}}, "all methods": {"on_each_member's_sign": {"agree": 2, "disagree": 0}, "on_each_pair's_order": {"agree": 0, "disagree": 1}}, "HSE06-D3(BJ) against r²SCAN+rVV10": {"on_each_member's_sign": {"agree": 2, "disagree": 0}, "on_each_pair's_order": {"agree": 0, "disagree": 1}, "mean_difference": 0.2, "mean_absolute_difference_as_percent_of_the_mean_size": 15.2, "mean_absolute_difference_in_changes_between_members_as_percent_of_their_mean_size": 162.5}, "rev-vdW-DF2 against r²SCAN+rVV10": {"on_each_member's_sign": {"agree": 2, "disagree": 0}, "on_each_pair's_order": {"agree": 1, "disagree": 0}, "mean_difference": -0.025, "mean_absolute_difference_as_percent_of_the_mean_size": 1.9, "mean_absolute_difference_in_changes_between_members_as_percent_of_their_mean_size": 6.3}, "CCSD(T) on a cluster against r²SCAN+rVV10": {"on_each_member's_sign": {"agree": 2, "disagree": 0}, "on_each_pair's_order": {"agree": 0, "disagree": 1}, "mean_difference": 0.52, "mean_absolute_difference_as_percent_of_the_mean_size": 39.4, "mean_absolute_difference_in_changes_between_members_as_percent_of_their_mean_size": 150.0}, "RPBE against r²SCAN+rVV10": {"on_each_member's_sign": {"agree": 2, "disagree": 0}, "on_each_pair's_order": {"agree": 1, "disagree": 0}, "mean_difference": 0.79, "mean_absolute_difference_as_percent_of_the_mean_size": 59.8, "mean_absolute_difference_in_changes_between_members_as_percent_of_their_mean_size": 112.5}, "ωB97M-V on a cluster against r²SCAN+rVV10": {"on_each_member's_sign": {"agree": 2, "disagree": 0}, "on_each_pair's_order": {"agree": 0, "disagree": 1}, "mean_difference": 0.31, "mean_absolute_difference_as_percent_of_the_mean_size": 23.5, "mean_absolute_difference_in_changes_between_members_as_percent_of_their_mean_size": 150.0}}}, {"quantity": "the adsorption energy, in eV", "methods_and_checks": ["Plane-wave PAW DFT on slabs in VASP 6.6.1, with no zero-point terms. A learned potential proposed the structures, r²SCAN+rVV10 converged them, and any other method is a single point on those. Where 17 saddles from the same search were set against experiments, mostly for small molecules on silicon and metals, r²SCAN+rVV10's energy from the gas was off by 0.38 eV on average (70% of their mean size), and too low in 16. Against seven measured activation energies of eliminations from silanes, halodisilanes and germanes in the gas, r²SCAN+rVV10 with zero-point terms was off by 0.18 eV on average (8%), and missed our mark on the changes between like reactions (0.28 eV off, or about 100% of their mean size). On those molecules ωB97M-V (7%) and CCSD(T) (5%) met our marks. The highest step of one atom's removal didn't predict the measured activation energies of eight whole etches of Si and SiO₂, and missed our mark. Three of those, all by halogens or their atoms, had a stage for which no path to a stable product was found, and the other five were off by 0.8 eV on average (about 80%). These checks, and any counts of repeated searches, are from calculations in our DFT code, another code. The quickest 26 of 28 steps that were searched afresh in both codes had the same sort of outcome, though in one a search found only a part of the path. Their r²SCAN+rVV10 barriers and other energies differed by a mean 0.018 eV (under 2%), and by at most 0.05 eV but for two reaction energies (0.13 and 0.28 eV), whose searches probably found different products. The other 2 weren't compared. RPBE has no dispersion term, so can put a state that dispersion binds, as it does a large adsorbed molecule, far too high. The methods' agreement is therefore also counted without it. A value “on a cluster” is a hybrid's on the slab, corrected to the named method on a cluster that is cut from it, and so isn't independent of that hybrid's."], "members": [{"member": "HF", "note": "Its own record lists a doubt.", "r²SCAN+rVV10": -0.71, "CCSD(T) on a cluster": -0.57, "HSE06-D3(BJ)": -0.65, "rev-vdW-DF2": -0.65, "RPBE": -0.26, "ωB97M-V on a cluster": -0.64}, {"member": "H₂O", "note": "Its own record lists a doubt.", "r²SCAN+rVV10": -0.53, "CCSD(T) on a cluster": -0.45, "HSE06-D3(BJ)": -0.49, "rev-vdW-DF2": -0.49, "RPBE": -0.09, "ωB97M-V on a cluster": -0.49}], "agreement": {"margin": 0.03, "all methods but CCSD(T) on a cluster and RPBE and ωB97M-V on a cluster": {"on_each_member's_sign": {"agree": 2, "disagree": 0}, "on_each_pair's_order": {"agree": 1, "disagree": 0}}, "all methods": {"on_each_member's_sign": {"agree": 2, "disagree": 0}, "on_each_pair's_order": {"agree": 1, "disagree": 0}}, "HSE06-D3(BJ) against r²SCAN+rVV10": {"on_each_member's_sign": {"agree": 2, "disagree": 0}, "on_each_pair's_order": {"agree": 1, "disagree": 0}, "mean_difference": 0.05, "mean_absolute_difference_as_percent_of_the_mean_size": 8.1, "mean_absolute_difference_in_changes_between_members_as_percent_of_their_mean_size": 11.1}, "rev-vdW-DF2 against r²SCAN+rVV10": {"on_each_member's_sign": {"agree": 2, "disagree": 0}, "on_each_pair's_order": {"agree": 1, "disagree": 0}, "mean_difference": 0.05, "mean_absolute_difference_as_percent_of_the_mean_size": 8.1, "mean_absolute_difference_in_changes_between_members_as_percent_of_their_mean_size": 11.1}, "CCSD(T) on a cluster against r²SCAN+rVV10": {"on_each_member's_sign": {"agree": 2, "disagree": 0}, "on_each_pair's_order": {"agree": 1, "disagree": 0}, "mean_difference": 0.11, "mean_absolute_difference_as_percent_of_the_mean_size": 17.7, "mean_absolute_difference_in_changes_between_members_as_percent_of_their_mean_size": 33.3}, "RPBE against r²SCAN+rVV10": {"on_each_member's_sign": {"agree": 2, "disagree": 0}, "on_each_pair's_order": {"agree": 1, "disagree": 0}, "mean_difference": 0.445, "mean_absolute_difference_as_percent_of_the_mean_size": 71.8, "mean_absolute_difference_in_changes_between_members_as_percent_of_their_mean_size": 5.6}, "ωB97M-V on a cluster against r²SCAN+rVV10": {"on_each_member's_sign": {"agree": 2, "disagree": 0}, "on_each_pair's_order": {"agree": 1, "disagree": 0}, "mean_difference": 0.055, "mean_absolute_difference_as_percent_of_the_mean_size": 8.9, "mean_absolute_difference_in_changes_between_members_as_percent_of_their_mean_size": 16.7}}}, {"quantity": "the reaction energy, in eV", "methods_and_checks": ["Plane-wave PAW DFT on slabs in VASP 6.6.1, with no zero-point terms. A learned potential proposed the structures, r²SCAN+rVV10 converged them, and any other method is a single point on those. Where 17 saddles from the same search were set against experiments, mostly for small molecules on silicon and metals, r²SCAN+rVV10's energy from the gas was off by 0.38 eV on average (70% of their mean size), and too low in 16. Against seven measured activation energies of eliminations from silanes, halodisilanes and germanes in the gas, r²SCAN+rVV10 with zero-point terms was off by 0.18 eV on average (8%), and missed our mark on the changes between like reactions (0.28 eV off, or about 100% of their mean size). On those molecules ωB97M-V (7%) and CCSD(T) (5%) met our marks. The highest step of one atom's removal didn't predict the measured activation energies of eight whole etches of Si and SiO₂, and missed our mark. Three of those, all by halogens or their atoms, had a stage for which no path to a stable product was found, and the other five were off by 0.8 eV on average (about 80%). These checks, and any counts of repeated searches, are from calculations in our DFT code, another code. The quickest 26 of 28 steps that were searched afresh in both codes had the same sort of outcome, though in one a search found only a part of the path. Their r²SCAN+rVV10 barriers and other energies differed by a mean 0.018 eV (under 2%), and by at most 0.05 eV but for two reaction energies (0.13 and 0.28 eV), whose searches probably found different products. The other 2 weren't compared. RPBE has no dispersion term, so can put a state that dispersion binds, as it does a large adsorbed molecule, far too high. The methods' agreement is therefore also counted without it. A value “on a cluster” is a hybrid's on the slab, corrected to the named method on a cluster that is cut from it, and so isn't independent of that hybrid's."], "members": [{"member": "HF", "note": "Its own record lists a doubt.", "r²SCAN+rVV10": -0.22, "CCSD(T) on a cluster": -0.19, "HSE06-D3(BJ)": -0.07, "rev-vdW-DF2": -0.14, "RPBE": 0.31, "ωB97M-V on a cluster": -0.31}, {"member": "H₂O", "note": "Its own record lists a doubt.", "r²SCAN+rVV10": 0.21, "CCSD(T) on a cluster": 0.25, "HSE06-D3(BJ)": 0.32, "rev-vdW-DF2": 0.28, "RPBE": 0.8, "ωB97M-V on a cluster": 0.14}], "agreement": {"margin": 0.03, "all methods but CCSD(T) on a cluster and RPBE and ωB97M-V on a cluster": {"on_each_member's_sign": {"agree": 2, "disagree": 0}, "on_each_pair's_order": {"agree": 1, "disagree": 0}}, "all methods": {"on_each_member's_sign": {"agree": 1, "disagree": 1}, "on_each_pair's_order": {"agree": 1, "disagree": 0}}, "HSE06-D3(BJ) against r²SCAN+rVV10": {"on_each_member's_sign": {"agree": 2, "disagree": 0}, "on_each_pair's_order": {"agree": 1, "disagree": 0}, "mean_difference": 0.13, "mean_absolute_difference_as_percent_of_the_mean_size": 60.5, "mean_absolute_difference_in_changes_between_members_as_percent_of_their_mean_size": 9.3}, "rev-vdW-DF2 against r²SCAN+rVV10": {"on_each_member's_sign": {"agree": 2, "disagree": 0}, "on_each_pair's_order": {"agree": 1, "disagree": 0}, "mean_difference": 0.075, "mean_absolute_difference_as_percent_of_the_mean_size": 34.9, "mean_absolute_difference_in_changes_between_members_as_percent_of_their_mean_size": 2.3}, "CCSD(T) on a cluster against r²SCAN+rVV10": {"on_each_member's_sign": {"agree": 2, "disagree": 0}, "on_each_pair's_order": {"agree": 1, "disagree": 0}, "mean_difference": 0.035, "mean_absolute_difference_as_percent_of_the_mean_size": 16.3, "mean_absolute_difference_in_changes_between_members_as_percent_of_their_mean_size": 2.3}, "RPBE against r²SCAN+rVV10": {"on_each_member's_sign": {"agree": 1, "disagree": 1}, "on_each_pair's_order": {"agree": 1, "disagree": 0}, "mean_difference": 0.56, "mean_absolute_difference_as_percent_of_the_mean_size": 260.5, "mean_absolute_difference_in_changes_between_members_as_percent_of_their_mean_size": 14.0}, "ωB97M-V on a cluster against r²SCAN+rVV10": {"on_each_member's_sign": {"agree": 2, "disagree": 0}, "on_each_pair's_order": {"agree": 1, "disagree": 0}, "mean_difference": -0.08, "mean_absolute_difference_as_percent_of_the_mean_size": 37.2, "mean_absolute_difference_in_changes_between_members_as_percent_of_their_mean_size": 4.7}}}]}